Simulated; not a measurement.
{"formula": "Ca0.75La0.25Ni2Ge2", "space_group": "I4/mmm", "property": "random alloy", "of": {"alloy": "Ca1-xLaxNi2Ge2", "x": 0.25}, "method": {"name": "r²SCAN on a special quasirandom cell of 80 atoms, at 0 K and without the entropy of mixing", "program": "The DFT code, and icet 4.0 for the arrangement", "known_error": "We have no test on such alloys, and in our tests on eight alloys of two metals, the mixing energy missed the measured or fitted one by 17 meV per atom on average, and by 48 in Cu–Au."}, "notes": ["In our tests two codes' mixing energies differed by up to 1.3 meV per atom, which here would be 0.03 eV in the interaction parameter.", "Neither end member was found to have moments, and the cell was calculated without spin.", "The cell holds only 4 La atoms, so it is a rough stand-in for a random alloy."], "structure": {"cell": {"a": 4.082, "c": 9.987}, "sites": [[{"Ca": 0.75, "La": 0.25}, "2a", 0, 0, 0], ["Ni", "4d", 0, 0.5, 0.25], ["Ge", "4e", 0, 0, 0.3664]], "relaxed_in": "r²SCAN", "starting_structure": "one between the relaxed CaNi2Ge2 and LaNi2Ge2, both begun in the structure of CaNi2Ge2, which is a calculated one from the Materials Project"}, "values": {"mixing_energy_meV_per_atom": 1.6, "interaction_parameter_eV_per_shared_site": 0.043, "formation_energy_eV_per_atom": -0.593, "density_g_per_cm3": 6.53, "volume_Å3_per_atom": 16.64, "volume_above_vegards_law_percent": 0.3}, "ground_state": {"method": "r²SCAN", "program": "dft", "energy_above_hull_meV_per_atom": 2}, "notes_on_the_results": {"notes": ["The mixing energy takes the end members on the cell's own k-points, and would be 2.0 meV per atom with them on their usual meshes. In our tests on small cells of metals, the k-points left errors of up to 4 meV per atom in the mixing energy.", "The structure is the supercell's average, in CaNi2Ge2's symmetry, and the atoms lie up to 0.06 Å from its sites. A learned potential took the relaxation's first steps, and DFT finished it.", "The formation energy is relative to fcc Ca, double hcp La, ferromagnetic fcc Ni and diamond Ge."]}, "run_times": {"this_property": ["r²SCAN single point, 12 runs: from 5 s (5 atoms, 400 k-points, light settings) to 21 s (5 atoms, 400 k-points, spin-polarised, light settings) on 4 vCPUs, summing to 1.9 min.", "r²SCAN relaxation, 3 runs (5 atoms, 5 steps): from 11 s to 47 s (both of those: 512 k-points, spin-polarised) on 4 vCPUs, summing to 70 s.", "r²SCAN single point with band energies (5 atoms, 512 k-points, bands at 284 k-points): 12 s on 4 vCPUs (AMD EPYC 9R45).", "The learned potential PET-OMat, first guess at the structure, which DFT may not use (5 atoms): 8 s on 4 vCPUs (AMD EPYC).", "r²SCAN single point, 13 runs: from 7 s (5 atoms, 392 k-points, light settings) to 27 s (10 atoms, 216 k-points, spin-polarised, light settings) on 4 vCPUs (Intel Xeon), summing to 3.4 min.", "r²SCAN single point, 3 runs: from 26 s (5 atoms, 1,440 k-points) to 15 min (80 atoms, 90 k-points) on 16 vCPUs (Intel Xeon), summing to 16 min.", "r²SCAN relaxation, 4 runs: from 9 s (5 atoms, 1,125 k-points, 4 steps) to 8.2 min (80 atoms, 36 k-points, 4 steps) on 16 vCPUs (Intel Xeon), summing to 8.9 min.", "r²SCAN single point with band energies (5 atoms, 512 k-points, bands at 284 k-points): 21 s on 4 vCPUs (Intel Xeon).", "The learned potential PET-MAD, relaxations of the shaken end members, with the choice of their supercell (80 atoms): 30 s on 4 vCPUs (Intel Xeon).", "icet and the learned potential PET-MAD, search for a special quasirandom structure, and its relaxation to start DFT from (80 atoms): 60 s on 4 vCPUs (AMD EPYC).", "Together these used 7.1 vCPU-hours.", "Its runs, timed or not, include those on its pure end members."]}}